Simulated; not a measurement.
{"formula": "KNa2FeO3", "space_group": "Pnma", "property": "electronic permittivity and Born charges", "method": {"name": "HSE06 perturbation theory, with the ions held, on the structure from r²SCAN+U (U = 2.5 eV on Fe), in its magnetic order", "program": "dft", "known_error": "In our tests of HSE06 on 15 magnetic insulators, beside four in which it gave no value or didn't finish, the electronic permittivity was typically 6% from the measured one, and no crystal's mean error was much over 10%, except in two compounds of Eu, whose values were 20 and 51% too high."}, "notes": ["The indices and the reflectance, at normal incidence, hold well below the gap and above the vibrations, and the polarisability is by Clausius and Mossotti's relation. A single permittivity is a mean over directions, and the single index and the reflectance follow from the mean electronic permittivity. The principal indices are listed lowest first, and the birefringence is their spread.", "Tensors have x along a and y in the plane of a and b, and a Born tensor is that of the atom at its site's listed position, with a row for each direction of the field. An element's sites are numbered in the structure's order.", "The structure's stability wasn't tested in HSE06.", "The remaining notes are on the crystal's structure and ground state.", "In our tests on oxides, the gap in r²SCAN with a U missed measured ones by 0.5 eV on average, and was about as often too wide as too narrow.", "r²SCAN+U can choose the wrong magnetic order, or give one to a crystal that really has none."], "structure": {"cell": {"a": 6.525, "b": 6.216, "c": 10.149}, "sites": [["K", "4c", 0.1616, 0.25, 0.4649], ["Na", "8d", 0.0104, 0.0088, 0.7691], ["Fe", "4c", 0.1691, 0.25, 0.0106], ["O", "4a", 0, 0, 0], ["O", "4c", 0.282, 0.25, 0.1785], ["O", "4c", 0.3361, 0.25, 0.8624]], "relaxed_in": "r²SCAN+U (U = 2.5 eV on Fe)", "starting_structure": "a measured one from the Crystallography Open Database"}, "values": {"electronic_permittivity": 3.04, "refractive_index": 1.74, "principal_refractive_indices": [1.716, 1.74, 1.772], "birefringence": 0.057, "reflectance_below_the_gap": 0.073, "electronic_polarisability_Å3_per_formula_unit": 9.94, "electronic_permittivity_tensor": [[2.94, 0, 0], [0, 3.14, 0], [0, 0, 3.03]], "born_charges_e": [{"site": "K", "mean": 1.14, "tensor": [[1.31, 0, -0.03], [0, 1.13, 0], [-0.04, 0, 0.99]]}, {"site": "Na", "mean": 1.04, "tensor": [[0.99, -0.11, 0.04], [0.04, 0.98, 0.01], [-0.01, 0, 1.13]]}, {"site": "Fe", "mean": 2.54, "tensor": [[2.26, 0, -0.03], [0, 2.71, 0], [-0.08, 0, 2.64]]}, {"site": "O1", "mean": -1.96, "tensor": [[-1.86, -0.82, -0.03], [-1.21, -2.94, -0.14], [-0.03, -0.15, -1.09]]}, {"site": "O2", "mean": -1.89, "tensor": [[-1.73, 0, -0.58], [0, -1.37, 0], [-0.39, 0, -2.56]]}, {"site": "O3", "mean": -1.9, "tensor": [[-1.96, 0, 0.66], [0, -1.5, 0], [0.52, 0, -2.25]]}]}, "ground_state": {"method": "r²SCAN+U", "program": "dft", "energy_above_hull_meV_per_atom": 0, "magnetic_order": "antiferromagnetic"}, "run_times": {"this_property": ["HSE06 single point (28 atoms, 8 k-points, spin-polarised): 77 s on 16 vCPUs (Intel Xeon).", "HSE06 DFPT permittivity and Born charges with their ground state (28 atoms, 8 k-points, further k-points of its own for the field's response, spin-polarised): 3.4 min on 32 vCPUs (AMD EPYC).", "Together these used 2.1 vCPU-hours."]}}